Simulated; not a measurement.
{"formula": "Np2N2Se", "space_group": "P-3m1", "property": "refractive index and optical absorption", "method": {"name": "r²SCAN by independent particles, moved to HSE06's gap, without excitons, local fields, phonons or spin–orbit coupling", "program": "dft", "known_error": "We have no test on magnets, and in our tests on 54 other crystals with direct gaps over 1.2 eV, it missed the refractive index measured below the gap by 3% on average."}, "notes": ["Spin–orbit coupling, which is left out, splits a partly filled f shell, and may change the gap and this spectrum markedly.", "The onsets share the error of HSE06's gap. We have no test on such magnets, and in our tests on four magnetic dioxides of actinides HSE06 missed the measured gap by 0.3 eV on average.", "The remaining notes are on the crystal's structure and ground state.", "A partly filled 5f shell has several states in r²SCAN, and a calculation can end in one that is up to 0.1 eV per atom above the lowest, with another gap and another ranking of the magnetic orders.", "The ground state's moments on neptunium are the spins alone, without the orbital moments that spin–orbit coupling brings. The real moments on neptunium, and their order, may be quite different, or they may vanish.", "r²SCAN puts the filled 5f levels of neptunium too high and the empty ones too low, so the real gap may be much wider than r²SCAN's.", "With spin–orbit coupling a gap in r²SCAN is usually too narrow, so it needn't be nearer the real one than the gap without.", "r²SCAN can choose the wrong magnetic order, or give one to a crystal that really has none."], "caution": "Some of these results are doubtful; see the notes after them.", "structure": {"cell": {"a": 3.826, "c": 7.026}, "sites": [["Np", "2d", "1/3", "2/3", 0.2955], ["N", "2d", "1/3", "2/3", 0.6274], ["Se", "1a", 0, 0, 0]], "relaxed_in": "r²SCAN", "starting_structure": "a calculated one, made by putting other elements into a structure from the Materials Project or the Crystallography Open Database and relaxing it with the learned potential PET-OMat"}, "values": {"refractive_index_at_long_wavelengths": 3.27, "electronic_permittivity": 10.7, "refractive_index_at_589_nm": 4.9, "refractive_index_at_589_nm_by_polarisation": {"across c": 5.45, "along c": 3.56}, "birefringence_at_long_wavelengths": 0.321, "birefringence_at_589_nm": 1.893, "abbe_number": null, "onset_of_direct_absorption_at_1_per_μm_eV": 1.98, "onset_above_band_gap_eV": 0.26, "onset_of_direct_absorption_at_10_per_μm_eV": 2.1, "direct_absorption_at_589_nm_per_μm": 12, "efficiency_of_an_ideal_solar_cell_0.5_μm_thick_by_direct_absorption_percent": 22.3}, "ground_state": {"method": "r²SCAN", "program": "dft", "energy_above_hull_meV_per_atom": 0, "magnetic_order": "antiferromagnetic"}, "notes_on_the_results": {"notes": ["Every transition is moved up by 1.09 eV, which makes the least direct gap 1.72 eV, as in HSE06. That is also its band gap.", "The transition across r²SCAN's least direct gap, at K, is forbidden or nearly so: its Kane energy 2|p|²/m is under 0.01 eV. No transition at that point up to 3.0 eV higher has a mean Kane energy of 1 eV.", "Some polarisation reaches 1 per μm at 1.81 eV, and at 2.02 eV all of them do, a spread of 0.21 eV. By axis, it is first reached at 2.02 eV across c and 1.81 eV along c.", "Up to 9 eV, the mean ε₂, smoothed by 0.1 eV, has 5 peaks, of which the lowest in energy and the most prominent are 11 at 2.3 eV, 13 at 2.8 eV, 10 at 4.1 eV and 7.7 at 6.0 eV.", "Light of 589 nm lies above the direct gap, so the index there is the real part of a complex one, which we haven't tested and which can change fast with the wavelength. The mean index doesn't rise from 656 nm to 486, where it is 3.99 and 3.90, so it has no Abbe number.", "Sunlight (AM1.5G) offers 22.0 mA/cm² above the band gap of 1.72 eV, of which a film 500 nm thick on a mirror, with no reflection at its front, absorbs 17.1. With only the radiative loss of a perfect absorber with that gap, a film's efficiency would be 22.3%. That is as uncertain as the absorption near the edge.", "The shift exceeds the gap that it corrects, so the strength of the absorption near the edge is uncertain. Where that absorption is strong, the index is uncertain too, even at long wavelengths. In a magnet one shift for all transitions is crude, and those within an ion's own shell, which colour many such crystals, are missing. With Np, spin–orbit coupling could lower the edge by anything from almost nothing to about 1.2 eV, and no value from this spectrum is corrected for that. If p, d or f levels of Np form a band edge, spin–orbit coupling mixes them, which can brighten a weak or forbidden transition, though not one that parity forbids, and can shrink the spread between polarisations. r²SCAN misplaces the f levels of Np, so the transitions from or to them are unreliable.", "The remaining notes are on the crystal's structure and ground state.", "Against the structure on which the magnetic orders were first compared, the lowest one's relaxation strains the crystal by up to 2.1%."]}, "run_times": {"this_property": ["HSE06 single point with band energies, 2 runs (5 atoms, 108 k-points, bands at 4 k-points, spin-polarised): 43 to 83 s each on 16 vCPUs.", "PBEsol+U single point, 2 runs (5 atoms, 36 k-points, spin-polarised): 7 to 12 s each on 4 vCPUs (Intel Xeon).", "PBEsol+U search for the lowest filling of the orbitals (5 atoms, 36 k-points, spin-polarised, light settings): 24 s on 4 vCPUs (Intel Xeon).", "r²SCAN single point with independent-particle optics, 2 runs (5 atoms, 1,352 k-points, spin-polarised): 4.2 min (1 k-point for the optics, 32 empty bands) and 24 min (43 empty bands, k·p interpolation between the k-points) on 4 vCPUs (Intel Xeon).", "Together these used 2.5 vCPU-hours."]}}